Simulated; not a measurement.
{"formula": "C2H3ON5", "space_group": "P2_1/m", "property": "refractive index and optical absorption", "method": {"name": "r²SCAN+rVV10 by independent particles, moved to HSE06's gap, without excitons, local fields, phonons or spin–orbit coupling", "program": "dft", "known_error": "In our tests on three crystals of molecules or rare-gas atoms the refractive index was 6 to 9% too high, partly because their relaxed cells are denser than the measured ones."}, "notes": ["Local fields, which are strong in a molecule or a molecular ion, would lower the index most along its bonds, and can halve the birefringence, though they hardly changed a carbonate's.", "The onsets rest on HSE06's gap, which is too narrow in such crystals, and leave out excitons, which lower a real edge and so take back much of that error, or reverse it. In our two tests, that gap lay 0.3 and 0.4 eV above the measured edge of absorption.", "Coordinates of k are in the reciprocal axes of the conventional cell.", "The remaining notes are on the crystal's structure and ground state.", "In a crystal of molecules, the gap in r²SCAN+rVV10 was typically 35 to 45% narrower than by G₀W₀ in our tests."], "structure": {"cell": {"a": 4.953, "b": 5.886, "c": 7.16, "beta": 100.1}, "sites": [["C", "2e", 0.1524, 0.25, 0.0011], ["C", "2e", 0.1504, 0.25, 0.7935], ["H", "2e", 0.3906, 0.25, 0.2576], ["H", "2e", 0.5753, 0.25, 0.0687], ["H", "2e", 0.7125, 0.25, 0.6998], ["O", "2e", 0.9284, 0.25, 0.0543], ["N", "2e", 0.2281, 0.25, 0.51], ["N", "2e", 0.351, 0.25, 0.6935], ["N", "2e", 0.393, 0.25, 0.1157], ["N", "2e", 0.913, 0.25, 0.6719], ["N", "2e", 0.9634, 0.25, 0.4959]], "relaxed_in": "r²SCAN+rVV10", "starting_structure": "a calculated one from the Materials Cloud three-dimensional crystals database, as copied in the data set Massive Atomic Diversity"}, "values": {"refractive_index_at_long_wavelengths": 1.73, "electronic_permittivity": 2.98, "refractive_index_at_589_nm": 1.76, "refractive_index_at_589_nm_by_polarisation": {"along b": 1.48, "along c": 1.85, "perpendicular to the bc plane": 1.91}, "birefringence_at_long_wavelengths": 0.403, "birefringence_at_589_nm": 0.43, "abbe_number": 35, "onset_of_direct_absorption_at_1_per_μm_eV": 5.25, "onset_above_band_gap_eV": 0.03, "onset_of_direct_absorption_at_10_per_μm_eV": 5.32, "direct_absorption_at_589_nm_per_μm": 0, "efficiency_of_an_ideal_solar_cell_0.5_μm_thick_by_direct_absorption_percent": 0.0}, "ground_state": {"method": "r²SCAN+rVV10", "program": "dft", "energy_above_hull_meV_per_atom": 226, "magnetic_order": "none"}, "notes_on_the_results": {"notes": ["Every transition is moved up by 1.16 eV, which makes the least direct gap 5.25 eV, as in HSE06. The band gap in HSE06 is 5.22 eV, and without phonons nothing is absorbed between the two.", "The transition across r²SCAN+rVV10's least direct gap, at a point near k = (0, 0.3, 0.5), is weak: its Kane energy 2|p|²/m is 0.42 eV, as a mean over polarisations. That is summed over the 2 transitions within about 0.03 eV of the lowest. The first transition at that point whose mean Kane energy is 1 eV or more lies 0.97 eV higher. But absorption is strong just above that gap, so the transition across the least direct gap doesn't describe the edge.", "Some polarisation reaches 1 per μm at 5.25 eV, and at 5.33 eV all of them do, a spread of 0.08 eV. The first polarisation lies at 39° from a and the last at 20° from c, 80° apart.", "Up to 12 eV, the mean ε₂, smoothed by 0.1 eV, has 5 peaks, of which the lowest in energy and the most prominent are 2.1 at 5.6 eV, 2.9 at 6.7 eV, 3.9 at 7.6 eV and 2.2 at 8.3 eV."]}, "run_times": {"this_property": ["HSE06 single point with band energies (22 atoms, 30 k-points, bands at 9 k-points): 13 s on 16 vCPUs (Intel Xeon).", "r²SCAN+rVV10 single point with independent-particle optics (22 atoms, 90 k-points, 45-point k-mesh for the optics, 94 bands, k·p interpolation between the k-points): 11 s on 16 vCPUs (AMD EPYC).", "r²SCAN+rVV10 single point with independent-particle optics (22 atoms, 90 k-points, 1 k-point for the optics, 34 empty bands): 8 s on 16 vCPUs (AMD EPYC).", "Together these used 8.5 vCPU-minutes."]}}